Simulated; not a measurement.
{"formula": "Zr3Te4S2", "space_group": "P3m1", "property": "band gap", "method": {"name": "HSE06, without phonons or spin–orbit coupling, but for the values that name the coupling", "program": "dft", "known_error": "In our tests HSE06 closed several narrow gaps, of up to 0.3 eV, and an optical one of 0.75 eV. A zero can also be false where the real crystal has a lower symmetry."}, "notes": ["The calculation keeps the crystal's symmetry, so it could miss a gap that needs orbitals or charges to order, or atoms to pair."], "caution": "The crystal's structure or ground state is in some doubt; see the notes after the results.", "values": {"band_gap_eV": 0.0, "band_gap_with_spin_orbit_eV": 0.0}, "structure": {"cell": {"a": 3.878, "c": 19.511}, "sites": [["Zr", "1a", 0, 0, 0], ["Zr", "1a", 0, 0, 0.3197], ["Zr", "1a", 0, 0, 0.6762], ["Te", "1b", "1/3", "2/3", 0.2262], ["Te", "1b", "1/3", "2/3", 0.58], ["Te", "1b", "1/3", "2/3", 0.9038], ["Te", "1c", "2/3", "1/3", 0.413], ["S", "1c", "2/3", "1/3", 0.0648], ["S", "1c", "2/3", "1/3", 0.7409]], "relaxed_in": "r²SCAN+rVV10", "starting_structure": "a calculated one, made by putting other elements into a structure from the Materials Project or the Crystallography Open Database and relaxing it with the learned potential PET-OMat"}, "ground_state": {"method": "r²SCAN+rVV10", "program": "dft", "energy_above_hull_meV_per_atom": 13, "band_gap_eV": 0.0, "band_gap_with_spin_orbit_eV": 0.0, "magnetic_order": "none"}, "notes_on_the_results": {"notes": ["The valence and conduction bands overlap, by at least 0.49 eV.", "When HSE06 is made self-consistent with spin–orbit coupling, any gap is still under 0.05 eV.", "The remaining notes are on the crystal's structure and ground state.", "The crystal's relaxation moved far from the starting structure."]}, "run_times": {"this_property": ["HSE06 single point with band energies (9 atoms, 98 k-points, bands at 2 k-points): 50 s on 16 vCPUs (AMD EPYC).", "HSE06+SOC single point with band energies (9 atoms, 98 k-points, bands at 2 k-points): 4.8 min on 32 vCPUs (AMD EPYC).", "Together these used 2.8 vCPU-hours."]}}